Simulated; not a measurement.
{"pair": "Ni–Sn", "atomic_numbers": [28, 50], "series": ["Short-range repulsion between Ni and another atom", "Short-range repulsion between Sn and another atom"], "about": "The energy of two neutral atoms as they're pushed together, over that of the separate atoms in the same method. It sets how an ion scatters and slows in plasma etching, sputtering and implantation. Each value is that of the lowest electronic state found with the nuclei at rest. A real collision can be too fast to stay in that state, and can eject electrons, and in a solid the neighbours change the last few eV.", "method": "All-electron calculations in PySCF, spin-unrestricted, with scalar relativity (spin-free X2C), Gaussian nuclei, density fitting and no spin–orbit coupling. The basis is Dyall's uncontracted all-electron triple-zeta one, to which we added even-tempered diffuse functions, and d and f functions in its gaps. It has no counterpoise correction. Of the functionals, r²SCAN is the main one, and only ωB97M-V has a term for dispersion.", "search": "At each distance r²SCAN searched the spins and the numbers of filled σ, π, δ and φ orbitals, in the like double-zeta basis, with real orbitals and the symmetry C2v. It moved one electron at a time, tried the neighbouring distances' configurations and orbitals, and tried opposite spins on the two atoms. The other methods ranked up to twelve of its configurations within 2 eV of its lowest, in that basis. Its own lowest few and each of theirs were then run in the triple-zeta basis, where each method gives its lowest. They all start from r²SCAN's orbitals, so they can miss a state that it puts higher or lacks, as where Hartree–Fock would part the two spins further, or slide into another of the same symmetry. No solution's stability was tested, so one may be a saddle point, and too high. For each free atom, up to eight within 2 eV were run in every method. A d-block atom was also run from every high-spin filling of its s and d orbitals, and of their hybrids. Under about 100 eV, Hartree–Fock then made a like search of its own for the pair, and gives the lower of its two results. MP2 and CCSD(T) weren't run on that search's states.", "correlated_methods": "CCSD(T) is unrestricted MP2 in the triple-zeta basis, plus the difference between CCSD(T) and MP2 in the double-zeta one, without its highest empty orbitals. For the pair it's the lowest over the configurations that are lowest in r²SCAN, ωB97M-V or MP2. A run with an amplitude over 0.6 has broken down, and isn't counted, for the pair or for an atom. CCSD(T) also needs the same Hartree–Fock determinant in both bases. So under 100 eV it isn't given where a jump in the difference between their MP2 correlation energies suggests otherwise, as at about 0.2% of points. MP2 and CCSD(T) correlate the outer 24 of the 78 electrons, and are given only at distances where a gap still lies between those and the rest. In MP2 tests of four heavy pairs that freeze shallow shells, that raised the repulsion by up to 4% at 20 to 110 eV, and by up to 16% at a few eV.", "formulas": "ZBL, Kr–C and Molière aren't calculations of this pair. They're the general screened Coulomb formulas that simulators of sputtering and implantation use, with the last two on Firsov's screening length, as in SDTrimSP's manual (Mutzke et al., report IPP 2019-02).", "numerical_checks": "A sample of 89 pairs was searched again, about twice as widely. Atoms with open d shells are the hardest to search, and there is one such atom in 39 of those pairs, and two in 14. Of the sample's 1845 distances, the second search was over 0.05 eV lower at 5 (at worst by 0.08 eV, for Mg–La at 2.2 Å, or 4% of its energy of 2.11 eV), and the first at 4 (at worst by 0.12 eV, for Br–Zr at 2 Å, or 7.1% of its energy of -1.67 eV). At 24 test geometries of 12 pairs, a much finer grid, exact integrals on the same density, and dropping fewer nearly dependent functions each moved r²SCAN's repulsion by at most 0.004 eV, and at most 0.7%.", "lab_check": "This sort of pair hasn't been checked against measurements, which we have only for pairs of noble gases. Pairs of noble gases missed our check against 26 curves of 14 pairs, which were fitted to the scattering of fast beams between 1954 and 1974, and mostly come from one review (Leonas, Sov. Phys. Usp. 15, 266 (1973)). At the middles of those curves, from 0.4 to 78 eV, r²SCAN's closest approach is off by a mean 5.4% (the mark was 5%, the signed mean is +3.7% and the worst 13%), CCSD(T)'s by 5.4% and the ZBL formula's by 9.7%. In its changes between pairs, of a mean 0.61 Å, r²SCAN is off by 21% (the mark was a third), with the right sign in 219 of the 222 over 0.1 Å.", "doubts": ["Some of these results are doubtful; see the notes after them."], "free_atoms_in_r²SCAN": {"Ni": {"spin": 2, "highest_filled_level_eV": -5.01}, "Sn": {"spin": 2, "highest_filled_level_eV": -4.41}}, "energies_eV": [{"distance_Å": 0.3, "r²SCAN": 8730.2, "LDA": 8707.9, "PBE0": 8724.9, "ωB97M-V": 8729.9, "Hartree–Fock": 8740.6, "ZBL": 8896.3, "Kr–C": 8584.2, "Molière": 9028.6}, {"distance_Å": 0.35, "r²SCAN": 5874.5, "LDA": 5855.5, "PBE0": 5870.2, "ωB97M-V": 5874.7, "Hartree–Fock": 5883.8, "ZBL": 5982.3, "Kr–C": 5777.2, "Molière": 6345.1}, {"distance_Å": 0.4, "r²SCAN": 4095.9, "LDA": 4079.7, "PBE0": 4092.5, "ωB97M-V": 4096.6, "Hartree–Fock": 4104.9, "ZBL": 4162.3, "Kr–C": 4012.9, "Molière": 4600.7}, {"distance_Å": 0.45, "r²SCAN": 2953.5, "LDA": 2940.5, "PBE0": 2951.4, "ωB97M-V": 2954.7, "Hartree–Fock": 2963.0, "ZBL": 2976.1, "Kr–C": 2859.4, "Molière": 3411.3}, {"distance_Å": 0.5, "r²SCAN": 2116.3, "LDA": 2105.9, "PBE0": 2114.4, "ωB97M-V": 2117.4, "Hartree–Fock": 2123.2, "ZBL": 2176.0, "Kr–C": 2080.9, "Molière": 2571.3}, {"distance_Å": 0.6, "r²SCAN": 1120.1, "LDA": 1113.0, "PBE0": 1119.2, "ωB97M-V": 1121.4, "Hartree–Fock": 1125.7, "ZBL": 1225.5, "Kr–C": 1159.7, "Molière": 1512.6}, {"distance_Å": 0.7, "r²SCAN": 643.5, "LDA": 638.2, "PBE0": 643.2, "ωB97M-V": 644.9, "Hartree–Fock": 649.4, "ZBL": 727.3, "Kr–C": 681.1, "Molière": 918.7}, {"distance_Å": 0.8, "r²SCAN": 393.5, "LDA": 389.3, "PBE0": 393.6, "ωB97M-V": 395.0, "Hartree–Fock": 399.8, "MP2": 395.1, "CCSD(T)": 395.8, "ZBL": 448.7, "Kr–C": 415.9, "Molière": 570.4}, {"distance_Å": 0.9, "r²SCAN": 247.6, "LDA": 244.0, "PBE0": 247.8, "ωB97M-V": 248.9, "Hartree–Fock": 253.8, "MP2": 248.8, "CCSD(T)": 249.6, "ZBL": 285.4, "Kr–C": 261.5, "Molière": 359.9}, {"distance_Å": 1.0, "r²SCAN": 156.4, "LDA": 153.2, "PBE0": 157.0, "ωB97M-V": 157.9, "Hartree–Fock": 163.4, "MP2": 157.5, "CCSD(T)": 158.3, "ZBL": 186.1, "Kr–C": 168.0, "Molière": 230.0}, {"distance_Å": 1.1, "r²SCAN": 97.45, "LDA": 94.69, "PBE0": 98.08, "ωB97M-V": 98.8, "Hartree–Fock": 103.8, "MP2": 98.06, "CCSD(T)": 98.76, "ZBL": 124.0, "Kr–C": 109.7, "Molière": 148.5}, {"distance_Å": 1.2, "r²SCAN": 60.48, "LDA": 58.07, "PBE0": 61.11, "ωB97M-V": 61.69, "Hartree–Fock": 66.21, "MP2": 59.87, "CCSD(T)": 61.25, "ZBL": 84.26, "Kr–C": 72.57, "Molière": 96.64}, {"distance_Å": 1.3, "r²SCAN": 37.71, "LDA": 35.5, "PBE0": 38.34, "ωB97M-V": 38.77, "Hartree–Fock": 43.06, "MP2": 36.55, "ZBL": 58.23, "Kr–C": 48.49, "Molière": 63.34}, {"distance_Å": 1.4, "r²SCAN": 23.18, "LDA": 21.03, "PBE0": 23.89, "ωB97M-V": 24.35, "Hartree–Fock": 28.65, "MP2": 21.61, "CCSD(T)": 23.8, "ZBL": 40.89, "Kr–C": 32.65, "Molière": 41.77}, {"distance_Å": 1.5, "r²SCAN": 13.81, "LDA": 11.48, "PBE0": 14.55, "ωB97M-V": 14.9, "Hartree–Fock": 18.87, "MP2": 11.64, "CCSD(T)": 14.11, "ZBL": 29.14, "Kr–C": 22.13, "Molière": 27.68}, {"distance_Å": 1.6, "r²SCAN": 7.533, "LDA": 5.332, "PBE0": 8.286, "ωB97M-V": 8.588, "Hartree–Fock": 12.54, "MP2": 5.191, "CCSD(T)": 7.814, "ZBL": 21.04, "Kr–C": 15.08, "Molière": 18.43}, {"distance_Å": 1.8, "r²SCAN": 0.95, "LDA": -1.063, "PBE0": 1.728, "ωB97M-V": 1.972, "Hartree–Fock": 5.725, "MP2": -1.705, "CCSD(T)": 1.18, "ZBL": 11.36, "Kr–C": 7.093, "Molière": 8.259}, {"distance_Å": 2.0, "r²SCAN": -1.573, "LDA": -3.447, "PBE0": -0.847, "ωB97M-V": -0.563, "Hartree–Fock": 2.597, "MP2": -4.407, "CCSD(T)": -1.399, "ZBL": 6.381, "Kr–C": 3.382, "Molière": 3.748}, {"distance_Å": 2.2, "r²SCAN": -2.384, "LDA": -4.07, "PBE0": -1.764, "ωB97M-V": -1.598, "Hartree–Fock": 0.822, "MP2": -1.872, "CCSD(T)": -1.957, "ZBL": 3.698, "Kr–C": 1.629, "Molière": 1.718}], "closest_approach": {"about": "The turning point of a head-on collision with that energy in the centre-of-mass frame, by interpolating each method's energies.", "values": [{"energy_eV": 1, "distance_Å": {"r²SCAN": 1.797, "LDA": 1.712, "PBE0": 1.84, "ωB97M-V": 1.857, "Hartree–Fock": 2.17, "MP2": 1.699, "CCSD(T)": 1.809, "ZBL": 2.715, "Kr–C": 2.335, "Molière": 2.34}, "formulas'_errors_in_%_of_r²SCAN's_distance": {"ZBL": 51.1, "Kr–C": 29.9, "Molière": 30.2}, "of_the_methods_but_Hartree–Fock": {"spread_in_%_of_r²SCAN's_distance": 8.8, "against_ZBL": "all stop the atoms closer together"}}, {"energy_eV": 3, "distance_Å": {"r²SCAN": 1.715, "LDA": 1.654, "PBE0": 1.743, "ωB97M-V": 1.753, "Hartree–Fock": 1.968, "MP2": 1.647, "CCSD(T)": 1.724, "ZBL": 2.279, "Kr–C": 2.033, "Molière": 2.057}, "formulas'_errors_in_%_of_r²SCAN's_distance": {"ZBL": 32.9, "Kr–C": 18.5, "Molière": 19.9}, "of_the_methods_but_Hartree–Fock": {"spread_in_%_of_r²SCAN's_distance": 6.2, "against_ZBL": "all stop the atoms closer together"}}, {"energy_eV": 10, "distance_Å": {"r²SCAN": 1.555, "LDA": 1.52, "PBE0": 1.568, "ωB97M-V": 1.574, "Hartree–Fock": 1.657, "MP2": 1.522, "CCSD(T)": 1.56, "ZBL": 1.843, "Kr–C": 1.708, "Molière": 1.752}, "formulas'_errors_in_%_of_r²SCAN's_distance": {"ZBL": 18.5, "Kr–C": 9.8, "Molière": 12.6}, "of_the_methods_but_Hartree–Fock": {"spread_in_%_of_r²SCAN's_distance": 3.4, "against_ZBL": "all stop the atoms closer together"}}, {"energy_eV": 30, "distance_Å": {"r²SCAN": 1.348, "LDA": 1.333, "PBE0": 1.352, "ωB97M-V": 1.355, "Hartree–Fock": 1.389, "MP2": 1.339, "CCSD(T)": 1.352, "ZBL": 1.491, "Kr–C": 1.422, "Molière": 1.48}, "formulas'_errors_in_%_of_r²SCAN's_distance": {"ZBL": 10.7, "Kr–C": 5.5, "Molière": 9.9}, "of_the_methods_but_Hartree–Fock": {"spread_in_%_of_r²SCAN's_distance": 1.7, "against_ZBL": "all stop the atoms closer together"}}, {"energy_eV": 100, "distance_Å": {"r²SCAN": 1.095, "LDA": 1.089, "PBE0": 1.096, "ωB97M-V": 1.097, "Hartree–Fock": 1.108, "MP2": 1.096, "CCSD(T)": 1.097, "ZBL": 1.155, "Kr–C": 1.122, "Molière": 1.192}, "formulas'_errors_in_%_of_r²SCAN's_distance": {"ZBL": 5.5, "Kr–C": 2.5, "Molière": 8.9}, "of_the_methods_but_Hartree–Fock": {"spread_in_%_of_r²SCAN's_distance": 0.8, "against_ZBL": "all stop the atoms closer together"}}, {"energy_eV": 300, "distance_Å": {"r²SCAN": 0.858, "LDA": 0.855, "PBE0": 0.858, "ωB97M-V": 0.859, "Hartree–Fock": 0.863, "MP2": 0.859, "CCSD(T)": 0.86, "ZBL": 0.889, "Kr–C": 0.87, "Molière": 0.94}, "formulas'_errors_in_%_of_r²SCAN's_distance": {"ZBL": 3.6, "Kr–C": 1.4, "Molière": 9.6}, "of_the_methods_but_Hartree–Fock": {"spread_in_%_of_r²SCAN's_distance": 0.5, "against_ZBL": "all stop the atoms closer together"}}, {"energy_eV": 1000, "distance_Å": {"r²SCAN": 0.619, "LDA": 0.618, "PBE0": 0.619, "ωB97M-V": 0.62, "Hartree–Fock": 0.62, "ZBL": 0.638, "Kr–C": 0.627, "Molière": 0.683}, "formulas'_errors_in_%_of_r²SCAN's_distance": {"ZBL": 3.0, "Kr–C": 1.2, "Molière": 10.2}, "of_the_methods_but_Hartree–Fock": {"spread_in_%_of_r²SCAN's_distance": 0.2, "against_ZBL": "all stop the atoms closer together"}}, {"energy_eV": 3000, "distance_Å": {"r²SCAN": 0.4476, "LDA": 0.4469, "PBE0": 0.4475, "ωB97M-V": 0.4477, "Hartree–Fock": 0.4481, "ZBL": 0.4488, "Kr–C": 0.4427, "Molière": 0.4724}, "formulas'_errors_in_%_of_r²SCAN's_distance": {"ZBL": 0.3, "Kr–C": -1.1, "Molière": 5.5}, "of_the_methods_but_Hartree–Fock": {"spread_in_%_of_r²SCAN's_distance": 0.2, "against_ZBL": "all stop the atoms closer together"}}]}, "momentum_transfer_cross_section": {"about": "The classical scattering integral of 1 − cos θ over the impact area, at that energy in the centre-of-mass frame, by our own quadrature. A calculated curve counts only where it's positive, so the pair's attraction is left out. The nuclear stopping is the energy that the moving atom loses to one at rest, integrated over the impact area, and so is that area times half its loss in a head-on collision. It's for the elements' mean masses, and leaves out electronic stopping.", "values": [{"energy_eV": 100, "area_Å²": {"r²SCAN": 4.32, "LDA": 4.27, "PBE0": 4.33, "ωB97M-V": 4.34, "MP2": 4.32, "CCSD(T)": 4.34, "ZBL": 4.89, "Kr–C": 4.58, "Molière": 5.09}, "formulas'_errors_in_%_of_r²SCAN's_area": {"ZBL": 13.2, "Kr–C": 6.0, "Molière": 17.9}, "nuclear_stopping": {"Ni on Sn": {"energy_in_the_laboratory_eV": 149, "eV_Å²": {"r²SCAN": 286.0, "ZBL": 323.0}}, "Sn on Ni": {"energy_in_the_laboratory_eV": 302, "eV_Å²": {"r²SCAN": 578.0, "ZBL": 654.0}}}}, {"energy_eV": 300, "area_Å²": {"r²SCAN": 2.77, "LDA": 2.75, "PBE0": 2.77, "ωB97M-V": 2.77, "MP2": 2.78, "CCSD(T)": 2.78, "ZBL": 2.97, "Kr–C": 2.84, "Molière": 3.27}, "formulas'_errors_in_%_of_r²SCAN's_area": {"ZBL": 7.2, "Kr–C": 2.5, "Molière": 18.2}, "nuclear_stopping": {"Ni on Sn": {"energy_in_the_laboratory_eV": 448, "eV_Å²": {"r²SCAN": 549.0, "ZBL": 589.0}}, "Sn on Ni": {"energy_in_the_laboratory_eV": 907, "eV_Å²": {"r²SCAN": 1110.0, "ZBL": 1190.0}}}}, {"energy_eV": 1000, "area_Å²": {"r²SCAN": 1.49, "LDA": 1.49, "PBE0": 1.49, "ωB97M-V": 1.49, "ZBL": 1.59, "Kr–C": 1.53, "Molière": 1.82}, "formulas'_errors_in_%_of_r²SCAN's_area": {"ZBL": 6.3, "Kr–C": 2.5, "Molière": 21.6}, "nuclear_stopping": {"Ni on Sn": {"energy_in_the_laboratory_eV": 1494, "eV_Å²": {"r²SCAN": 988.0, "ZBL": 1050.0}}, "Sn on Ni": {"energy_in_the_laboratory_eV": 3023, "eV_Å²": {"r²SCAN": 2000.0, "ZBL": 2120.0}}}}, {"energy_eV": 3000, "area_Å²": {"r²SCAN": 0.799, "LDA": 0.796, "PBE0": 0.798, "ωB97M-V": 0.799, "ZBL": 0.82, "Kr–C": 0.796, "Molière": 0.931}, "formulas'_errors_in_%_of_r²SCAN's_area": {"ZBL": 2.7, "Kr–C": -0.3, "Molière": 16.5}, "nuclear_stopping": {"Ni on Sn": {"energy_in_the_laboratory_eV": 4483, "eV_Å²": {"r²SCAN": 1590.0, "ZBL": 1630.0}}, "Sn on Ni": {"energy_in_the_laboratory_eV": 9068, "eV_Å²": {"r²SCAN": 3210.0, "ZBL": 3290.0}}}}]}, "electronic_states": {"about": "In r²SCAN. The screening is the energy as a share of the bare nuclei's repulsion. The spin is the excess of electrons with one spin over those with the other, or 2S. Where S² is well over S(S + 1), the determinant mixes several spin states, and its spin needn't be the true ground state's. Other methods' spins are given where their lowest configuration's differs. A dipole is positive if the second atom's end is. The next configuration's energy is over the lowest's, and is given only where one that was run lies within 1 eV. It has to differ in its numbers of σ, π, δ or φ electrons, or of doubly filled orbitals.", "values": [{"distance_Å": 0.3, "screening": 0.13, "electrons": "30 σ, 32 π, 12 δ, 4 φ", "spin": 0, "S²": 0.0, "highest_filled_level_eV": -2.62, "dipole_D": 1.64, "starts_tried": 15}, {"distance_Å": 0.35, "screening": 0.102, "electrons": "30 σ, 35 π, 12 δ, 1 φ", "spin": 2, "S²": 2.01, "highest_filled_level_eV": -4.14, "dipole_D": 0.89, "spin_in_other_methods": {"LDA": 0, "PBE0": 0, "ωB97M-V": 0}, "next_configuration_eV": 0.15, "starts_tried": 13}, {"distance_Å": 0.4, "screening": 0.0813, "electrons": "30 σ, 36 π, 12 δ", "spin": 0, "S²": 0.0, "highest_filled_level_eV": -6.75, "dipole_D": 1.81, "starts_tried": 9}, {"distance_Å": 0.45, "screening": 0.0659, "electrons": "31 σ, 35 π, 12 δ", "spin": 2, "S²": 2.01, "highest_filled_level_eV": -6.4, "dipole_D": 0.68, "spin_in_other_methods": {"LDA": 0}, "next_configuration_eV": 0.44, "starts_tried": 12}, {"distance_Å": 0.5, "screening": 0.0525, "electrons": "32 σ, 34 π, 12 δ", "spin": 2, "S²": 2.01, "highest_filled_level_eV": -5.87, "dipole_D": -0.77, "starts_tried": 11}, {"distance_Å": 0.6, "screening": 0.0333, "electrons": "32 σ, 34 π, 12 δ", "spin": 2, "S²": 2.01, "highest_filled_level_eV": -5.41, "dipole_D": -1.01, "starts_tried": 11}, {"distance_Å": 0.7, "screening": 0.0223, "electrons": "32 σ, 34 π, 12 δ", "spin": 2, "S²": 2.01, "highest_filled_level_eV": -5.84, "dipole_D": -0.46, "starts_tried": 10}, {"distance_Å": 0.8, "screening": 0.0156, "electrons": "31 σ, 35 π, 12 δ", "spin": 2, "S²": 2.01, "highest_filled_level_eV": -5.31, "dipole_D": -1.19, "next_configuration_eV": 0.1, "starts_tried": 11}, {"distance_Å": 0.9, "screening": 0.0111, "electrons": "31 σ, 35 π, 12 δ", "spin": 2, "S²": 2.01, "highest_filled_level_eV": -5.6, "dipole_D": -0.68, "next_configuration_eV": 0.43, "starts_tried": 11}, {"distance_Å": 1.0, "screening": 0.00776, "electrons": "32 σ, 34 π, 12 δ", "spin": 2, "S²": 2.02, "highest_filled_level_eV": -5.31, "dipole_D": -0.06, "next_configuration_eV": 0.63, "starts_tried": 15}, {"distance_Å": 1.1, "screening": 0.00532, "electrons": "32 σ, 34 π, 12 δ", "spin": 2, "S²": 2.06, "highest_filled_level_eV": -5.36, "dipole_D": -1.05, "starts_tried": 15}, {"distance_Å": 1.2, "screening": 0.0036, "electrons": "32 σ, 34 π, 12 δ", "spin": 2, "S²": 2.07, "highest_filled_level_eV": -4.79, "dipole_D": -0.92, "next_configuration_eV": 0.88, "starts_tried": 29}, {"distance_Å": 1.3, "screening": 0.00243, "electrons": "32 σ, 34 π, 12 δ", "spin": 2, "S²": 2.07, "highest_filled_level_eV": -4.41, "dipole_D": -0.57, "next_configuration_eV": 0.14, "starts_tried": 32}, {"distance_Å": 1.4, "screening": 0.00161, "electrons": "33 σ, 33 π, 12 δ", "spin": 2, "S²": 2.01, "highest_filled_level_eV": -4.2, "dipole_D": 0.5, "spin_in_other_methods": {"MP2": 0}, "next_configuration_eV": 0.42, "starts_tried": 34}, {"distance_Å": 1.5, "screening": 0.00103, "electrons": "34 σ, 32 π, 12 δ", "spin": 0, "S²": 0.0, "highest_filled_level_eV": -4.28, "dipole_D": 0.24, "spin_in_other_methods": {"Hartree–Fock": 4}, "next_configuration_eV": 0.08, "starts_tried": 37}, {"distance_Å": 1.6, "screening": 0.000598, "electrons": "34 σ, 32 π, 12 δ", "spin": 0, "S²": 0.0, "highest_filled_level_eV": -4.45, "dipole_D": -0.03, "spin_in_other_methods": {"Hartree–Fock": 4}, "next_configuration_eV": 0.4, "starts_tried": 29}, {"distance_Å": 1.8, "screening": 8.49e-05, "electrons": "34 σ, 32 π, 12 δ", "spin": 0, "S²": 0.0, "highest_filled_level_eV": -4.65, "dipole_D": -0.32, "spin_in_other_methods": {"Hartree–Fock": 4}, "next_configuration_eV": 0.73, "starts_tried": 28}, {"distance_Å": 2.0, "screening": -0.000156, "electrons": "34 σ, 32 π, 12 δ", "spin": 0, "S²": 0.13, "highest_filled_level_eV": -4.43, "dipole_D": -0.4, "next_configuration_eV": 0.57, "starts_tried": 29}, {"distance_Å": 2.2, "screening": -0.00026, "electrons": "34 σ, 32 π, 12 δ", "spin": 0, "S²": 0.55, "highest_filled_level_eV": -4.43, "dipole_D": -0.47, "spin_in_other_methods": {"PBE0": 2, "ωB97M-V": 2, "MP2": 2}, "next_configuration_eV": 0.32, "starts_tried": 36}]}, "convergence_with_the_basis": [{"distance_Å": 0.45, "r²SCAN_eV": {"double_zeta": 2997.0, "triple_zeta": 2953.5, "quadruple_zeta": 2943.7}, "triple_over_quadruple_in_%": 0.3}, {"distance_Å": 0.9, "r²SCAN_eV": {"double_zeta": 251.8, "triple_zeta": 247.6, "quadruple_zeta": 247.0}, "triple_over_quadruple_in_%": 0.2}, {"distance_Å": 1.3, "r²SCAN_eV": {"double_zeta": 38.25, "triple_zeta": 37.71, "quadruple_zeta": 37.64}, "triple_over_quadruple_in_%": 0.2}, {"distance_Å": 1.6, "r²SCAN_eV": {"double_zeta": 7.692, "triple_zeta": 7.533, "quadruple_zeta": 7.513}, "triple_over_quadruple_in_%": 0.3}], "against_VASP": {"about": "How close VASP's PAW files can come. These are other runs than those above: r²SCAN without spin and with Fermi smearing of 0.3 eV, for the pair and its atoms, so that both codes treat spin and occupations alike. The values are free energies. VASP had its PBE-made files, a cubic box of 11 Å and the stated cutoff. Its error is against PySCF with all electrons, and includes those of its frozen cores, its overlapping spheres, its cutoff and its box, and that of PySCF's basis. The box's reached 3.5% in tests with Cs, at 3 eV. VASP's error is given as a percentage only where the all-electron repulsion is over 3 eV. A null is a run that didn't converge or finish, as VASP's may not where its spheres overlap far.", "values": [{"distance_Å": 1.0, "all_electrons_eV": 156.3, "VASP_eV": {"Ni and Sn at 400 eV": 23.84, "Ni_pv and Sn_d at 400 eV": 58.2, "Ni_sv_GW and Sn_sv_GW at 900 eV": 157.9}, "error_in_%": {"Ni and Sn at 400 eV": -84.7, "Ni_pv and Sn_d at 400 eV": -62.8, "Ni_sv_GW and Sn_sv_GW at 900 eV": 1.0}}, {"distance_Å": 1.1, "all_electrons_eV": 97.49, "VASP_eV": {"Ni and Sn at 400 eV": 12.0, "Ni_pv and Sn_d at 400 eV": 36.62, "Ni_sv_GW and Sn_sv_GW at 900 eV": 94.13}, "error_in_%": {"Ni and Sn at 400 eV": -87.7, "Ni_pv and Sn_d at 400 eV": -62.4, "Ni_sv_GW and Sn_sv_GW at 900 eV": -3.4}}, {"distance_Å": 1.2, "all_electrons_eV": 60.36, "VASP_eV": {"Ni and Sn at 400 eV": 6.568, "Ni_pv and Sn_d at 400 eV": 27.14, "Ni_sv_GW and Sn_sv_GW at 900 eV": 58.41}, "error_in_%": {"Ni and Sn at 400 eV": -89.1, "Ni_pv and Sn_d at 400 eV": -55.0, "Ni_sv_GW and Sn_sv_GW at 900 eV": -3.2}}, {"distance_Å": 1.3, "all_electrons_eV": 37.27, "VASP_eV": {"Ni and Sn at 400 eV": 4.548, "Ni_pv and Sn_d at 400 eV": 21.61, "Ni_sv_GW and Sn_sv_GW at 900 eV": 36.58}, "error_in_%": {"Ni and Sn at 400 eV": -87.8, "Ni_pv and Sn_d at 400 eV": -42.0, "Ni_sv_GW and Sn_sv_GW at 900 eV": -1.9}}, {"distance_Å": 1.4, "all_electrons_eV": 22.67, "VASP_eV": {"Ni and Sn at 400 eV": 3.835, "Ni_pv and Sn_d at 400 eV": 16.65, "Ni_sv_GW and Sn_sv_GW at 900 eV": 22.46}, "error_in_%": {"Ni and Sn at 400 eV": -83.1, "Ni_pv and Sn_d at 400 eV": -26.5, "Ni_sv_GW and Sn_sv_GW at 900 eV": -0.9}}, {"distance_Å": 1.5, "all_electrons_eV": 13.22, "VASP_eV": {"Ni and Sn at 400 eV": 3.154, "Ni_pv and Sn_d at 400 eV": 11.64, "Ni_sv_GW and Sn_sv_GW at 900 eV": 13.19}, "error_in_%": {"Ni and Sn at 400 eV": -76.1, "Ni_pv and Sn_d at 400 eV": -11.9, "Ni_sv_GW and Sn_sv_GW at 900 eV": -0.2}}, {"distance_Å": 1.6, "all_electrons_eV": 7.073, "VASP_eV": {"Ni and Sn at 400 eV": 2.104, "Ni_pv and Sn_d at 400 eV": 7.056, "Ni_sv_GW and Sn_sv_GW at 900 eV": 7.1}, "error_in_%": {"Ni and Sn at 400 eV": -70.2, "Ni_pv and Sn_d at 400 eV": -0.2, "Ni_sv_GW and Sn_sv_GW at 900 eV": 0.4}}, {"distance_Å": 1.8, "all_electrons_eV": 0.544, "VASP_eV": {"Ni and Sn at 400 eV": -0.378, "Ni_pv and Sn_d at 400 eV": 0.734, "Ni_sv_GW and Sn_sv_GW at 900 eV": 0.565}}, {"distance_Å": 2.0, "all_electrons_eV": -2.022, "VASP_eV": {"Ni and Sn at 400 eV": -2.142, "Ni_pv and Sn_d at 400 eV": -1.979, "Ni_sv_GW and Sn_sv_GW at 900 eV": -2.015}}, {"distance_Å": 2.2, "all_electrons_eV": -2.833, "VASP_eV": {"Ni and Sn at 400 eV": -2.856, "Ni_pv and Sn_d at 400 eV": -2.82, "Ni_sv_GW and Sn_sv_GW at 900 eV": -2.827}}]}, "notes_on_the_results": {"doubts": ["The free Ni atom was run several times, for different pairs, and ended in determinants within 0.001 eV of each other, which differ in how its open shell is filled. Their highest filled levels run from -5.02 to -4.99 eV, so that level is unsure by 0.6%.", "CCSD(T) gave no result at 1.3 Å, as it or its Hartree–Fock run didn't converge, or its frozen orbitals had no gap above them in the smaller basis.", "At 2.2 Å a coupled-cluster amplitude is over 0.25, so one determinant describes the pair poorly, and MP2 and CCSD(T) are less sure there.", "At 1.5, 1.6, 1.8, 2 Å MP2 is over 1.5 eV and over 10% from CCSD(T), so its second order isn't enough there."]}, "run_times": ["a free atom's levels in PySCF, in r²SCAN and then Hartree–Fock, to choose its frozen core, 2 runs (1 atoms): 9 to 14 s each on 16 vCPUs (AMD EPYC).", "all-electron runs of a free atom in PySCF: a search of its configurations in r²SCAN, and then LDA, PBE0, ωB97M-V, Hartree–Fock, MP2 and CCSD(T), 2 runs (1 atoms): 31 to 80 s each on 16 vCPUs (AMD EPYC).", "all-electron runs of the pair at each distance in PySCF: a search of its configurations in r²SCAN, and then LDA, PBE0, ωB97M-V, Hartree–Fock, MP2 and CCSD(T) (2 atoms): 4,104 s on 32 vCPUs (AMD EPYC).", "a search of the pair's configurations, in all-electron Hartree–Fock in PySCF (2 atoms): 4,679 s on 16 vCPUs (AMD EPYC).", "all-electron runs of a free atom in PySCF, from each high-spin filling of its s and d orbitals: r²SCAN, LDA, PBE0, ωB97M-V, Hartree–Fock, MP2 and CCSD(T) (1 atoms): 100 s on 16 vCPUs (AMD EPYC).", "all-electron r²SCAN single points without spin in PySCF, of the pair and its atoms (2 atoms): 190 s on 16 vCPUs (Intel Xeon)."]}